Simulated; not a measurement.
{"property": "core-level binding energies and their shifts (XPS)", "surface": "α-cristobalite SiO₂(101) with 2.4 OSiMe₃ and 2.4 OH per nm²", "species": "SiH(NMe2)3 (tris(dimethylamino)silane), adsorbed whole. No atom of it is within bonding distance of the surface. It accepts 1 hydrogen bond.", "structure_from": "r²SCAN+rVV10 in our DFT code relaxed it, after a search with a learned potential. It's the lowest structure found in which the adsorbate stays whole, and its reactions, which may lead lower, weren't searched for. In that functional it lies at -0.75 eV from the clean slab and the free adsorbate.", "series": ["Core levels after adsorption of the dimethylaminosilanes on α-cristobalite SiO₂(101) with 2.4 OSiMe₃ and 2.4 OH per nm², changing the number of amino groups", "Core levels after adsorption of SiH(NMe2)3 on the metals, nitrides and oxides that meet in selective deposition, changing the surface", "Core levels after adsorption of SiH(NMe2)3 on α-cristobalite SiO₂(101), changing how the surface is ended"], "slab": "The slab was cut from the bulk crystal, with two sheets of tetrahedra. Its lowest layers are held at the bulk's places, and their cut bonds are capped with H. Its top was annealed with the learned potential PET-MAD-S 1.6, and r²SCAN+rVV10 then chose among several forms. SiMe₃ took the place of H in half of the silanols. Here its cell has 64 O, 37 Si, 67 H, 18 C and 3 N in all, on 1.63 nm², which makes 0.61 of the added species per nm². The groups are crowded, and this is one of several ways to place them.", "definition": "A binding energy is the energy that takes one electron out of that atom's core shell, with the other electrons relaxed and the nuclei held, as in the main line of an X-ray photoelectron spectrum (XPS). It counts from the clean face's vacuum level, with the substrate's own lines held where they are on the clean face, as spectra are aligned in practice. A measured spectrum counts from the sample's Fermi level, and so lies several eV lower, so it's the distances between the lines here, the substrate's included, that compare with one. A shift is this line less the other, so that a positive one is a higher binding energy. Its initial-state part is the change in the depth of the shell's Kohn–Sham level without a hole, and its final-state part is the rest, which is negative where the hole is better screened. Satellites, multiplets and vibrations are left out.", "method": "Plane-wave PAW DFT in VASP 6.6.1, in r²SCAN, HSE06 and PBEsol, all on that one structure, with a cutoff of 450 eV, real-space projectors, Gaussian smearing of 0.05 eV, the Γ point, and the Coulomb kernel cut off across the vacuum. The PAW files are O, Si_GW, H, C and N_GW. Each energy is the difference of two self-consistent total energies, with and without the hole (ΔSCF). The hole is spherical and has no spin, and the rest of the core is frozen. The runs have no spin. The electron leaves the slab. Our own classical correction turns the thin slab, with a hole in every cell, into a thick solid with one hole. It treats the hole as a charge in a layered dielectric (after Komsa and Pasquarello, Phys. Rev. Lett. 110, 095505, 2013), whose permittivity is the slab's own answer to a field in r²SCAN. With a hole the bands' fillings are held, with few or no empty bands, so VASP's warnings of too few bands and of their order are expected. The energy is minimised until a step gains under 3 meV, or for at most 16 steps (twice, if those still gain over 30), in PBEsol from the ground state's orbitals, and then in each other functional from the last one's. That aims at the state which grows out of the ground state, though where the hole pulls an empty level down, electrons can drift into it. Charges are Bader's, from critic2, and count the hole's own. They're only a rough guide to a shift, since a hole makes its atom's basin swell, and the border between two atoms of one element moves easily. So a species' gain of Bader electrons overstates what the hole draws from the slab, most of all where its atom is bonded to the surface. A bond here is a distance within about 0.4 Å of the sum of two covalent radii.", "scale": "The calculation gives only differences, so each functional is made to match one measured line of each element, which no shift depends on: Si 2p3/2 at 107.1 eV in SiH4 gas (our estimate from the 107.3 eV that Ozaki et al., 2016 give for Si 2p, which we take for the doublet's centre); N 1s at 405.52 eV in NH3 gas (as given by Jana and Herbert, 2023); C 1s at 290.84 eV in CH4 gas (as given by Wang and Chong, 2025); O 1s at 539.9 eV in H2O gas (as given by Ozaki et al., 2016).", "known_errors": "Our lab check was on OH, water and small molecules on oxides, half of them on TiO₂. r²SCAN missed 14 measured shifts between two lines of one element in one sample by 0.30 eV on average, or 11% of their mean size (HSE06 by 0.31 eV and PBEsol by 0.29 eV), and by 1.1 at most, and had the right sign in 14 of the 14 of 0.2 eV or more. It missed 4 distances between lines of unlike elements by 0.34 eV on average, or 0.16% (HSE06 by 0.26 eV and PBEsol by 0.53 eV), and by 0.5 at most. That met our own marks. It had no case like this one, with such a species on this sort of substrate, so these values' errors may be larger. On the molecules by which we chose the PAW files, r²SCAN's shifts differed on average from those of all-electron PySCF, whose whole core relaxes, by 0.18 eV for Si (7%; 6 molecules; 0.11 eV in the final-state part alone), 0.04 eV for N (1%; 8 molecules; 0.02 eV in the final-state part alone), 0.05 eV for C (1%; 10 molecules; 0.03 eV in the final-state part alone) and 0.03 eV for O (2%; 8 molecules; 0.05 eV in the final-state part alone). In tests on a few insulators and semiconductors, a line moved by 0.03 eV on average and 0.16 at most with the holes twice as far apart, at the same coverage (21 holes, in PBEsol); by 0.03 eV on average and 0.10 at most with a thicker slab (9 holes, in PBEsol); by 0.01 eV on average and 0.08 at most with a finer k-mesh (15 holes, in PBEsol); by 0.03 eV on average and 0.13 at most with a cutoff of 600 eV and exact projectors (9 holes, in r²SCAN). Between our thin slabs of one compound, the distance of the substrate's own lines from each other varies by up to about 0.4 eV (0.7 in SrTiO₃). No shift of a surface species from a free molecule was checked against measurements, and such a one also has the error of the face's vacuum level. The lines are for this coverage, and include the field of the species in the other cells. In three PBEsol tests outside metals, a quarter of the coverage moved a line by 0.14 to 0.37 eV, or 14 to 27% of the species' change to the vacuum level. A line also depends on its structure: bonds 0.02 Å shorter moved one molecule's Hf 4f by 0.22 eV.", "substrate": {"about": "Its own lines are of a hole on one atom near the clean slab's middle, which is only 7 Å under its outermost atoms, moved by their initial-state shifts to the mean of that element's atoms there.", "binding_energy_eV": {"Si 2p3/2": {"r²SCAN": 107.84, "HSE06": 107.87, "PBEsol": 107.58}, "O 1s": {"r²SCAN": 537.27, "HSE06": 537.23, "PBEsol": 537.22}}, "electronic_permittivity_in_the_slab's_middle_in_r²SCAN": 2.2, "change_of_the_vacuum_level_from_the_clean_face's_in_r²SCAN_eV": -0.25}, "lines": [{"line": "Si 2p3/2", "atom": "Si1", "which_is": "Si in SiH(NMe2)3 (which has no bond to the surface), bonded to H and 3 N", "atoms_like_it_with_itself": 1, "bond_lengths_ang": {"H": [1.48], "N": [1.7, 1.72, 1.76]}, "height_over_the_clean_face's_outermost_heavy_atom_ang": 0.4, "binding_energy_eV": {"r²SCAN": 105.85, "HSE06": 105.89, "PBEsol": 105.74}, "shifts": [{"from": "the substrate's own line", "eV": {"r²SCAN": -1.99, "HSE06": -1.97, "PBEsol": -1.85}, "initial-state_part_in_r²SCAN_eV": -1.54, "final-state_part_in_r²SCAN_eV": -0.45}, {"from": "free SiH(NMe2)3's Si bonded to H and 3 N", "eV": {"r²SCAN": -0.31, "HSE06": -0.31, "PBEsol": -0.35}, "initial-state_part_in_r²SCAN_eV": 0.43, "final-state_part_in_r²SCAN_eV": -0.74}], "in_r²SCAN": {"bader_charge_without_and_with_the_hole_e": [2.97, 2.72], "species'_gain_of_bader_electrons_with_the_hole": 0.09, "correction_for_the_hole's_images_already_included_eV": 2.33}}, {"line": "N 1s", "atom": "N2", "which_is": "N in SiH(NMe2)3 (which has no bond to the surface), bonded to 2 C and Si", "atoms_like_it_with_itself": 3, "bond_lengths_ang": {"C": [1.45, 1.45], "Si": [1.72]}, "height_over_the_clean_face's_outermost_heavy_atom_ang": 1.7, "binding_energy_eV": {"r²SCAN": 403.47, "HSE06": 403.48, "PBEsol": 403.58}, "shifts": [{"from": "free SiH(NMe2)3's N bonded to 2 C and Si", "eV": {"r²SCAN": -0.28, "HSE06": -0.31, "PBEsol": -0.33}, "initial-state_part_in_r²SCAN_eV": 0.41, "final-state_part_in_r²SCAN_eV": -0.69}], "in_r²SCAN": {"bader_charge_without_and_with_the_hole_e": [-1.57, -1.34], "species'_gain_of_bader_electrons_with_the_hole": 0.08, "range_of_the_like_atoms'_initial-state_shifts_from_this_one_eV": [-0.02, 0.27], "correction_for_the_hole's_images_already_included_eV": 2.43}}, {"line": "C 1s", "atom": "C3", "which_is": "C in SiH(NMe2)3 (which has no bond to the surface), bonded to 3 H and N", "atoms_like_it_with_itself": 6, "bond_lengths_ang": {"H": [1.09, 1.09, 1.1], "N": [1.47]}, "height_over_the_clean_face's_outermost_heavy_atom_ang": -1.3, "binding_energy_eV": {"r²SCAN": 290.33, "HSE06": 290.34, "PBEsol": 290.24}, "shifts": [{"from": "free SiH(NMe2)3's C bonded to 3 H and N (the one at 291.19 eV in r²SCAN, 1.45 Å from its heavy neighbour)", "eV": {"r²SCAN": -0.86, "HSE06": -0.86, "PBEsol": -0.93}, "initial-state_part_in_r²SCAN_eV": 0.15, "final-state_part_in_r²SCAN_eV": -1.01}], "in_r²SCAN": {"bader_charge_without_and_with_the_hole_e": [0.31, -0.79], "species'_gain_of_bader_electrons_with_the_hole": 0.09, "range_of_the_like_atoms'_initial-state_shifts_from_this_one_eV": [-0.36, 0.07], "correction_for_the_hole's_images_already_included_eV": 2.21}}], "agreement_of_the_functionals": {"shifts_whose_sign_they_agree_on": 4, "shifts_whose_sign_they_disagree_on": 0, "their_mean_span": "0.08 eV, or 9% of the shifts' mean size"}, "clean_face's_top_atoms'_binding_energies_in_r²SCAN_eV": ["C bonded to 3 H and Si, 0.0 Å deep: 289.00", "Si bonded to O and 3 C, 1.4 Å deep: 105.70", "Si bonded to 4 O, 4.9 Å deep: 107.86", "C bonded to 3 H and Si, 0.8 Å deep: 288.84", "C bonded to 3 H and Si, 1.9 Å deep: 288.60", "Si bonded to 4 O, 4.3 Å deep: 107.73"], "structure": {"about": "In Å, with z along the outward normal. The atoms with lines are numbered, and the rest of the species and the slab's nearest atoms follow.", "cell_ang": [[12.857, 0.0, 0.0], [-2.052, 12.692, 0.0], [0.0, 0.0, 25.0]], "atoms": ["Si1 0.00 0.00 0.00", "N2 -0.27 -1.11 1.28", "C3 1.31 -1.57 -1.73", "H 1.38 0.48 0.27", "C -1.69 1.87 -1.24", "N -1.27 1.14 -0.05", "C -1.83 1.70 1.16", "H -2.78 1.79 -1.36", "H -1.21 1.50 -2.14", "H -1.45 2.93 -1.16", "H -1.44 1.18 2.04", "H -2.92 1.60 1.16", "H -1.59 2.77 1.25", "C 0.84 -1.75 1.97", "C -1.56 -1.56 1.77", "H 1.79 -1.34 1.61", "H 0.84 -2.83 1.80", "H 0.78 -1.58 3.05", "H -1.70 -2.63 1.60", "H -2.36 -1.03 1.27", "H -1.65 -1.38 2.85", "N 0.14 -0.68 -1.62", "C -1.06 -1.33 -2.17", "H 2.21 -1.04 -1.42", "H 1.44 -1.89 -2.76", "H 1.21 -2.47 -1.11", "H -1.41 -2.16 -1.56", "H -1.87 -0.61 -2.28", "H -0.84 -1.72 -3.17", "H 0.40 0.34 -2.93", "H -0.57 -3.61 -0.25", "H -3.32 -0.73 -0.63", "H 2.43 -4.30 -1.60", "H 1.67 1.66 -1.62", "H -4.39 1.15 -2.83", "H 2.13 -8.35 -0.09", "H 0.70 -7.45 -0.58", "H -3.50 -3.29 -1.90", "O 0.49 0.87 -3.79", "H 3.68 -1.40 -3.83", "H -4.37 -1.99 0.05", "O 1.27 -1.22 -5.23", "C -4.36 -0.99 -0.38", "H -4.69 -0.29 0.39", "H 3.98 0.58 -0.04", "H -5.43 1.67 -1.51", "H 4.87 -0.92 -1.86", "H -1.01 -5.06 0.66", "O 0.30 -3.63 -4.76", "C 1.76 -7.36 -0.37", "H 1.92 3.09 -0.62", "H 0.32 -5.12 -0.50", "O 4.06 -2.29 -3.87"]}, "run_times": ["the ground state of a slab in VASP, in PBEsol and then r²SCAN and then HSE06, with its answer to a field (189 atoms): 1,849 s on 16 vCPUs (Intel Xeon).", "a core hole of a slab in VASP, in PBEsol and then r²SCAN and then HSE06, 3 runs (189 atoms): 816 to 1,149 s each on 16 vCPUs (AMD EPYC, Intel Xeon)."]}